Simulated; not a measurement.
{"formula": "Nb2CSe2", "space_group": "R-3m", "property": "plasma frequency and Fermi velocity", "method": {"name": "r²SCAN+rVV10", "program": "The DFT code and BoltzTraP2 26.3.1", "known_error": "In our tests on 28 metals, its plasma frequencies missed the measured ones by 13% in the median and were mostly too high, most of all in the magnets Fe and FeSn, at 1.7 and 2.6 times the measured."}, "notes": ["BoltzTraP2 interpolated the bands from 1796 irreducible k-points. The sums over the Fermi surface are at 300 K, without spin–orbit coupling. The plasma frequency is Drude's, unscreened. All electrons are taken to have one mean free path λ, which isn't calculated. Correlations that make electrons heavier are left out."], "caution": "The crystal's structure or ground state is in some doubt; see the notes after the results.", "values": {"plasma_frequency_eV": 3.21, "rms_fermi_velocity_1e5_m_per_s": 5.95, "resistivity_times_mean_free_path_1e-16_ohm_m2": 29.7, "lowest_plasma_frequency_eV": 1.31, "highest_plasma_frequency_eV": 3.82, "resistivity_times_mean_free_path_along_best_axis_1e-16_ohm_m2": 21.0, "resistivity_times_mean_free_path_along_worst_axis_1e-16_ohm_m2": 175}, "structure": {"cell": {"a": 3.326, "c": 27.357}, "sites": [["Nb", "6c", 0, 0, 0.3757], ["C", "3a", 0, 0, 0], ["Se", "6c", 0, 0, 0.2257]], "relaxed_in": "r²SCAN+rVV10", "starting_structure": "a calculated one from the Alexandria database"}, "ground_state": {"method": "r²SCAN+rVV10", "program": "dft", "energy_above_hull_meV_per_atom": 12, "magnetic_order": "none"}, "notes_on_the_results": {"notes": ["The plasma frequency is 3.82 eV in the ab plane and 1.31 along c, with a root mean square of 3.21. On their own k-mesh, these sums have 0.19 states per eV and atom at the Fermi level.", "The resistivity times λ is 21.0 × 10⁻¹⁶ Ω m² in the ab plane and 175 along c, with a harmonic mean of 29.7.", "The remaining notes are on the crystal's structure and ground state.", "The crystal's relaxation moved far from the starting structure.", "The crystal's relaxation began in space group C2/m with 5 atoms in the primitive cell, and ended within 0.03 Å of the higher symmetry of space group R-3m.", "The crystal lies 12 meV per atom above another structure of this formula, one from our own calculations in space group P3m1."]}, "run_times": {"this_property": ["r²SCAN+rVV10 single point with band energies, 5 runs (5 atoms, 576 k-points): from 6 s (bands at 320 k-points) to 14 s (bands at 1,796 k-points) on 16 vCPUs (Intel Xeon), summing to 48 s.", "BoltzTraP2, band interpolation and Boltzmann transport, 3 runs (5 atoms, 3 bands): from 4 s (238 irreducible k-points) to 13 s (1,796 irreducible k-points) on 4 vCPUs (AMD EPYC), summing to 21 s.", "Together these used 14 vCPU-minutes."]}}